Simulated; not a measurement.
{"formula": "NaTcO4", "space_group": "I4_1/a", "property": "band gap", "method": {"name": "HSE06, without phonons or spin–orbit coupling, but for the values that name the coupling", "program": "dft"}, "caution": "The crystal's structure or ground state is in some doubt; see the notes after the results.", "structure": {"origin_choice": 2, "cell": {"a": 5.305, "c": 11.659}, "sites": [["Na", "4a", 0, 0.25, 0.125], ["Tc", "4b", 0, 0.25, 0.625], ["O", "16f", 0.133, 0.0177, 0.7078]], "relaxed_in": "r²SCAN", "starting_structure": "a calculated one from the Open Quantum Materials Database"}, "values": {"band_gap_eV": 4.21, "gap_type": "direct", "valence_top_at": "Γ", "conduction_bottom_at": "Γ", "least_direct_gap_eV": 4.21, "band_gap_with_spin_orbit_eV": 4.21}, "ground_state": {"method": "r²SCAN", "program": "dft", "energy_above_hull_meV_per_atom": 0, "band_gap_eV": 3.18, "magnetic_order": "none"}, "notes_on_the_results": {"notes": ["Spin–orbit coupling doesn't change the gap in r²SCAN on this structure, and so is taken not to change HSE06's.", "The remaining notes are on the crystal's structure and ground state.", "Learned potentials relaxed some other structures of this formula and put them higher, and DFT didn't calculate them, so one may still be lower."], "on_the_method": {"known_error": "In our tests on 35 oxides of early transition metals to which it gave over 4 eV, HSE06's gap was always wider than the measured one, mostly an edge of absorption, by 1.0 eV on average."}}, "run_times": {"this_property": ["HSE06 single point with band energies (12 atoms, 32 k-points, bands at 2 k-points): 11 s on 16 vCPUs (AMD EPYC).", "r²SCAN+SOC single point with band energies (12 atoms, 75 k-points, with a search for the band edges over many further k-points): 13 s on 16 vCPUs (AMD EPYC).", "Together these used 6.4 vCPU-minutes.", "Of these, the runs added for a study of the band edges with spin–orbit coupling (methods run: r²SCAN+SOC) used 3.5 vCPU-minutes.", "A calculation may also rest on runs that weren't added for it."]}}